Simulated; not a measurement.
{"formula": "RbAuI3", "space_group": "C2/m", "property": "an insulator's quasiparticle gap, as photoemission measures it", "method": {"name": "a repeat of G₀W₀, starting from the crystal as relaxed in r²SCAN+rVV10", "program": "VASP 6.6.1", "settings": {"start": "r²SCAN"}, "as_run": ["G₀W₀ was repeated only on a coarser k-mesh and with the smaller bases, with no estimate of the repeat's own error. The corrections for finer meshes and for the largest basis are our DFT code's in both results, and are unchecked."], "by_quantity": ["band gap, least direct gap: G₀W₀ from r²SCAN"], "the_first_calculation_in_general": "One step of many-body perturbation theory corrects a starting functional's band edges for screened exchange and correlation. Excitons, phonons and spin–orbit coupling, which usually lower absorption edges, are left out. Started from r²SCAN it averaged 0.1 eV above 24 simple solids' measured gaps, and started from HSE06 0.3, scattering by 0.2. From r²SCAN, shallow filled d levels left gaps too narrow, by 1.4 eV in CuCl and 0.5 in ZnO, probably partly because our basis is incomplete. Our DFT code calculates the quasiparticle levels. Our own scripts extrapolate them in plane waves and k-points, interpolate the corrections onto the crystal's denser bands, and for heavy atoms may estimate spin–orbit coupling from its effect in r²SCAN."}, "notes": ["VASP repeated G₀W₀ from r²SCAN on the ground state's structure, with its own PAW files, on 1 k-point. A band edge lies off that mesh, so the two codes are taken to differ there as they do on it. VASP also repeated the runs that extrapolate the basis, up to a cutoff of 165 eV in the screening, on a coarse mesh. The corrections for finer meshes and higher cutoffs are our DFT code's."], "caution": "Some of these results are doubtful; see the notes after them.", "values": {"band_gap_by_G₀W₀_from_r²SCAN_in_eV": 1.04, "least_direct_gap_by_G₀W₀_from_r²SCAN_in_eV": 1.1, "excess_of_the_least_direct_gap_over_the_band_gap_by_G₀W₀_from_r²SCAN_in_eV": 0.05}, "structure": {"cell": {"a": 13.411, "b": 7.923, "c": 8.559, "beta": 119.11}, "sites": [["Rb", "4i", 0.2265, 0, 0.7223], ["Au", "2a", 0, 0, 0], ["Au", "2d", 0, 0.5, 0.5], ["I", "4i", 0.2221, 0, 0.1485], ["I", "8j", 0.0355, 0.2625, 0.3094]], "relaxed_in": "r²SCAN+rVV10", "starting_structure": "a measured one from the Crystallography Open Database"}, "notes_on_the_results": {"notes": ["Band gap by G₀W₀: 1.04 eV with VASP's runs in place of those of our DFT code, against 1.03 from our DFT code alone. The least direct gap is 1.10 eV, against 1.08.", "G₀W₀ was repeated only on a coarser k-mesh and with the smaller bases, with no estimate of the repeat's own error. The corrections for finer meshes and for the largest basis are our DFT code's in both results, and are unchecked."]}, "run_times": {"this_calculation": ["VASP, G₀W₀@r²SCAN quasiparticle energies with their ground state, 2 runs (10 atoms, 1 k-point): 5.9 min (1,008 bands, 100 eV screening cutoff) and 7.9 min (1,072 bands, 105 eV screening cutoff) on 16 vCPUs (AMD EPYC).", "VASP, G₀W₀@r²SCAN quasiparticle energies with their ground state (10 atoms, 1 k-point, 2,040 bands, 165 eV screening cutoff): 7.5 min on 60 vCPUs (AMD EPYC).", "Together these used 11 vCPU-hours."]}}